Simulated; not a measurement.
{"formula": "BaGaSbS4", "space_group": "P2_1/m", "property": "band gap", "method": {"name": "HSE06, without phonons or spin–orbit coupling, but for the values that name the coupling", "program": "dft", "known_error": "In our tests on 150 semiconductors to which it gave 1 to 4 eV, HSE06 missed the measured gap by 0.3 eV on average, and was up to about 1 eV too narrow in ionic ones."}, "notes": ["HSE06's band edges were sought on its k-mesh, at points where the ground state's bands lie at or near their edges, and where its own levels pointed to a narrower gap. So a place that symmetry doesn't fix is usually taken from those bands, and is only rough.", "The change that spin–orbit coupling makes to the gap is from HSE06 made self-consistent with it.", "Coordinates of k are in the reciprocal axes of the conventional cell."], "values": {"band_gap_eV": 3.07, "gap_type": "indirect, but nearly direct", "valence_top_at": "Γ", "conduction_bottom_at": "near k = (0.23, 0.3, 0.27)", "least_direct_gap_eV": 3.1, "least_direct_gap_at": "near k = (0.3, 0.3, 0.2)", "band_gap_with_spin_orbit_eV": 3.03, "gap_type_with_spin_orbit": "indirect", "least_direct_gap_with_spin_orbit_eV": 3.06}, "structure": {"cell": {"a": 7.023, "b": 6.743, "c": 8.337, "beta": 107.85}, "sites": [["Ba", "2e", 0.2403, 0.25, 0.4664], ["Ga", "2e", 0.7606, 0.25, 0.816], ["Sb", "2e", 0.275, 0.25, 0.0073], ["S", "2e", 0.884, 0.25, 0.603], ["S", "2e", 0.9622, 0.25, 0.0889], ["S", "4f", 0.46, 0.0084, 0.222]], "relaxed_in": "r²SCAN+rVV10", "starting_structure": "a calculated one from the Alexandria database"}, "ground_state": {"method": "r²SCAN+rVV10", "program": "dft", "energy_above_hull_meV_per_atom": 82, "band_gap_eV": 2.46, "band_gap_with_spin_orbit_eV": 2.42, "magnetic_order": "none"}, "run_times": {"this_property": ["HSE06 single point with band energies, 2 runs (14 atoms): 14 s (12 k-points, bands at 2 k-points) and 26 s (24 k-points, bands at 8 k-points) on 16 vCPUs (AMD EPYC).", "HSE06+SOC single point with band energies (14 atoms, 12 k-points, bands at 2 k-points): 82 s on 16 vCPUs (AMD EPYC).", "Together these used 33 vCPU-minutes."]}}